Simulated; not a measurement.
{"material": "amorphous B₀.₉Y₀.₁O₀.₉₁N₀.₃₉ on GaN", "family": "amorphous insulators on GaN and silicon carbide", "design": {"channel": "GaN", "host": "B", "guest": "Y", "share": 0.1, "nitrogen": 0.3}, "what": "one cell of amorphous B₀.₉Y₀.₁O₀.₉₁N₀.₃₉", "formula": "Y6B53N23O54", "method": "Quenched from the melt with the learned potential PET-MAD, which also gave the vibrations, and relaxed with its cell in r²SCAN (our DFT code). The gap with vibrations is from one snapshot, so its difference from the gap at rest is noisy. A gap is at Γ. It passes over one filled level for every 20 anions, and up to as many empty ones that are spread over fewer than ten atoms. The optical permittivity is from r²SCAN in VASP.", "check_against_measurements": {"summary": "Barriers for holes were compared with 18 photoemission values from three groups, mostly of simple oxides on GaN. A change of insulator within one group's values was 0.63 eV off, against 1.03 eV for predicting no change, but among the metal oxides alone it was hardly better than predicting no change. Barriers for electrons failed the same check (1.6 eV off, no better than no change), and oxynitrides, the interface's own dipole and the other properties are unchecked.", "properties": {"barrier for holes": {"bar": "missed, with an error in a change of 0.63 eV, where 0.5 was allowed and predicting no change gives 1.03", "least_change_taken_as_resolved": "0.65 eV"}}, "failed": {"barrier for electrons": "an error in a change of 1.63 eV, against a bar of 0.50 and 1.60 for predicting no change"}}, "known_limit": "Against 12 measured cases on GaN and SiC, ten of this method's conduction edges were within about 0.8 eV, as often high as low. MgO's was about 3 eV too low, and that of an oxide of Al and Ti 1.5 eV too high. So a change in the barrier for electrons between insulators was no better than predicting none.", "caveats": ["By our own rule, a cell is partly crystallised if its cations' strongest Bragg peak is over half a perfect crystal's. Glassy ones have 0.15 to 0.4 of it, and some lie between.", "The hybrid's gaps of these glasses can miss those of real films by about 2 eV either way. Silica's is 9.9 eV against a measured 8.9 (Afanas'ev and Stesmans, 2000), and MgO's barriers on GaN are 2.3 eV for holes and 0.1 for electrons, against a measured 1.2 and 2.8 (Supardan and colleagues, 2019)."], "quench_ps": 14.7, "partly_crystallised": false, "density_g_cm3": 2.197, "optical_permittivity_zz": 2.626, "gap_ev": {"r2scan": 4.739, "hse06": 5.663, "dielectric_dependent_pbe0": 7.574, "dielectric_dependent_pbe0_with_vibrations": 7.242}, "cations": {"B": {"anions_around": 2.925, "median_bond_angstrom": 1.388}, "Y": {"anions_around": 6.667, "median_bond_angstrom": 2.314}}, "largest_force_left_ev_angstrom": 0.023, "structure_from_learned_potential": {"lattice_angstrom": [[12.048, 0.0, 0.0], [0.0, 12.048, 0.0], [0.0, 0.0, 12.048]], "sites_fractional": [["B", 0.7682, 0.7146, 0.2106], ["O", 0.8536, 0.5244, 0.5819], ["O", 0.7202, 0.6401, 0.9205], ["B", 0.8684, 0.2983, 0.3767], ["N", 0.8315, 0.2329, 0.9832], ["O", 0.8987, 0.7916, 0.6678], ["O", 0.1174, 0.4749, 0.9384], ["N", 0.2857, 0.4054, 0.4163], ["B", 0.0348, 0.2249, 0.4961], ["B", 0.5725, 0.4838, 0.3006], ["O", 0.7016, 0.2868, 0.1352], ["O", 0.5363, 0.8422, 0.6873], ["O", 0.4931, 0.7633, 0.8605], ["N", 0.6716, 0.5956, 0.6447], ["B", 0.4683, 0.0122, 0.0197], ["O", 0.2593, 0.1842, 0.1461], ["N", 0.7743, 0.3985, 0.7884], ["B", 0.0275, 0.4044, 0.9391], ["B", 0.2697, 0.2534, 0.23], ["O", 0.4672, 0.4584, 0.3337], ["N", 0.8868, 0.7536, 0.8789], ["O", 0.9963, 0.3473, 0.0295], ["B", 0.9041, 0.4815, 0.488], ["B", 0.2274, 0.6985, 0.811], ["B", 0.2605, 0.8194, 0.3438], ["B", 0.2197, 0.1751, 0.7644], ["B", 0.9461, 0.2403, 0.0312], ["B", 0.0766, 0.5737, 0.5164], ["O", 0.8877, 0.558, 0.8531], ["Y", 0.4657, 0.7345, 0.3074], ["B", 0.1986, 0.3207, 0.407], ["O", 0.0935, 0.5296, 0.6162], ["B", 0.6826, 0.686, 0.0197], ["O", 0.3595, 0.3249, 0.2426], ["B", 0.9543, 0.0036, 0.9348], ["O", 0.8199, 0.8145, 0.4917], ["B", 0.6974, 0.019, 0.3376], ["O", 0.6353, 0.0223, 0.8393], ["O", 0.1224, 0.2956, 0.4908], ["B", 0.3513, 0.1009, 0.8894], ["B", 0.5304, 0.2873, 0.7809], ["O", 0.6005, 0.7298, 0.4341], ["B", 0.2572, 0.6705, 0.4729], ["B", 0.381, 0.922, 0.176], ["B", 0.7206, 0.3173, 0.2425], ["Y", 0.8208, 0.1174, 0.5767], ["Y", 0.1669, 0.4509, 0.7468], ["N", 0.774, 0.884, 0.8125], ["O", 0.0838, 0.6306, 0.057], ["N", 0.7582, 0.7147, 0.1039], ["O", 0.49, 0.8965, 0.2068], ["B", 0.8315, 0.8601, 0.913], ["B", 0.5822, 0.9619, 0.1714], ["N", 0.6692, 0.9872, 0.2399], ["O", 0.8797, 0.9269, 0.9911], ["O", 0.7133, 0.9948, 0.6573], ["N", 0.3196, 0.7512, 0.4155], ["Y", 0.0452, 0.7923, 0.9978], ["O", 0.7975, 0.1968, 0.7755], ["N", 0.3167, 0.5836, 0.5408], ["O", 0.4788, 0.9321, 0.437], ["B", 0.4259, 0.0023, 0.5032], ["B", 0.8924, 0.8604, 0.574], ["O", 0.2602, 0.1142, 0.6736], ["O", 0.0591, 0.9704, 0.9279], ["O", 0.5695, 0.699, 0.0309], ["N", 0.2926, 0.8864, 0.2425], ["B", 0.4803, 0.1559, 0.6351], ["N", 0.1419, 0.8204, 0.3259], ["B", 0.4828, 0.7034, 0.9567], ["B", 0.5678, 0.6171, 0.6532], ["B", 0.8412, 0.1734, 0.8798], ["O", 0.1752, 0.2743, 0.7556], ["B", 0.7051, 0.9698, 0.7657], ["B", 0.7447, 0.558, 0.5622], ["N", 0.5227, 0.1725, 0.7466], ["O", 0.1404, 0.9842, 0.5833], ["O", 0.6003, 0.3212, 0.8616], ["B", 0.3421, 0.6138, 0.0824], ["O", 0.3763, 0.6442, 0.1812], ["O", 0.9411, 0.2246, 0.4291], ["N", 0.4643, 0.654, 0.6825], ["N", 0.7094, 0.5522, 0.447], ["O", 0.5947, 0.5963, 0.2884], ["N", 0.4567, 0.0671, 0.9127], ["N", 0.9384, 0.9652, 0.565], ["N", 0.8441, 0.4039, 0.418], ["B", 0.5446, 0.085, 0.8295], ["N", 0.6693, 0.4081, 0.3018], ["B", 0.6672, 0.6483, 0.3816], ["B", 0.8552, 0.7568, 0.3966], ["B", 0.1709, 0.8757, 0.2228], ["B", 0.3049, 0.4694, 0.5189], ["O", 0.3151, 0.4042, 0.6179], ["B", 0.7492, 0.3081, 0.0356], ["O", 0.4939, 0.0586, 0.5811], ["O", 0.4624, 0.3651, 0.7337], ["O", 0.9643, 0.7433, 0.3777], ["O", 0.3132, 0.0153, 0.5092], ["B", 0.7762, 0.2977, 0.7184], ["B", 0.695, 0.3836, 0.8754], ["N", 0.2701, 0.6247, 0.7428], ["B", 0.0361, 0.0247, 0.5771], ["O", 0.2591, 0.535, 0.0607], ["O", 0.1168, 0.9064, 0.1308], ["O", 0.8055, 0.2562, 0.2925], ["B", 0.2389, 0.0409, 0.5908], ["O", 0.7192, 0.4061, 0.9846], ["N", 0.2491, 0.1284, 0.8752], ["O", 0.0011, 0.5197, 0.4484], ["B", 0.8761, 0.4508, 0.822], ["B", 0.351, 0.621, 0.6552], ["O", 0.9105, 0.0844, 0.8697], ["O", 0.5697, 0.0018, 0.0646], ["B", 0.8271, 0.6469, 0.8859], ["O", 0.3706, 0.9804, 0.075], ["O", 0.0243, 0.1454, 0.5794], ["B", 0.4023, 0.3355, 0.6422], ["O", 0.722, 0.0424, 0.438], ["O", 0.1754, 0.7637, 0.8736], ["O", 0.429, 0.2442, 0.5816], ["B", 0.3712, 0.3969, 0.3285], ["Y", 0.6211, 0.8798, 0.5344], ["B", 0.8543, 0.8053, 0.7681], ["Y", 0.163, 0.0753, 0.0484], ["N", 0.1356, 0.6671, 0.465], ["B", 0.0777, 0.7436, 0.3897], ["O", 0.9768, 0.3909, 0.8333], ["B", 0.1536, 0.5511, 0.0272], ["O", 0.7603, 0.2868, 0.611], ["N", 0.772, 0.7111, 0.3228], ["O", 0.0051, 0.1545, 0.0639], ["O", 0.3833, 0.6588, 0.9828], ["B", 0.7404, 0.4542, 0.3884], ["O", 0.1902, 0.2562, 0.3149], ["B", 0.4961, 0.7596, 0.7474]]}, "structure_after_r2scan": {"lattice_angstrom": [[12.264, -0.203, 0.555], [-0.203, 11.814, -0.277], [0.555, -0.277, 11.995]], "sites_fractional": [["B", 0.7725, 0.7116, 0.2007], ["O", 0.8408, 0.5505, 0.5793], ["O", 0.7205, 0.6316, 0.915], ["B", 0.8749, 0.307, 0.3745], ["N", 0.8475, 0.2295, 0.9785], ["O", 0.8955, 0.7949, 0.6541], ["O", 0.1216, 0.4836, 0.9539], ["N", 0.2951, 0.4056, 0.4175], ["B", 0.033, 0.2371, 0.4915], ["B", 0.5853, 0.4753, 0.2987], ["O", 0.7171, 0.2732, 0.1394], ["O", 0.5148, 0.8657, 0.7065], ["O", 0.504, 0.7605, 0.8695], ["N", 0.6675, 0.6423, 0.6405], ["B", 0.4596, 0.0139, 0.0148], ["O", 0.2598, 0.1844, 0.1365], ["N", 0.7972, 0.3924, 0.7946], ["B", 0.0329, 0.4087, 0.9547], ["B", 0.2717, 0.2578, 0.2212], ["O", 0.4818, 0.4409, 0.3332], ["N", 0.8757, 0.763, 0.8652], ["O", 0.9987, 0.348, 0.0435], ["B", 0.8971, 0.4852, 0.4971], ["B", 0.2195, 0.7035, 0.8294], ["B", 0.2485, 0.8051, 0.3361], ["B", 0.2251, 0.1679, 0.7708], ["B", 0.9502, 0.2367, 0.036], ["B", 0.0757, 0.5592, 0.5364], ["O", 0.8988, 0.5619, 0.8611], ["Y", 0.4706, 0.7392, 0.3118], ["B", 0.2036, 0.3259, 0.4077], ["O", 0.0918, 0.5252, 0.6377], ["B", 0.6825, 0.6831, 0.0169], ["O", 0.3635, 0.3282, 0.2302], ["B", 0.961, 0.0057, 0.9346], ["O", 0.8203, 0.8116, 0.482], ["B", 0.6818, 0.9996, 0.3226], ["O", 0.6395, 0.044, 0.8357], ["O", 0.1263, 0.3013, 0.4954], ["B", 0.3511, 0.1, 0.8893], ["B", 0.5354, 0.2949, 0.7708], ["O", 0.6019, 0.7343, 0.4264], ["B", 0.2495, 0.6687, 0.4749], ["B", 0.3653, 0.9131, 0.1668], ["B", 0.7356, 0.3118, 0.2442], ["Y", 0.8187, 0.1095, 0.5456], ["Y", 0.1733, 0.4507, 0.7547], ["N", 0.7753, 0.9002, 0.8064], ["O", 0.0611, 0.6353, 0.0787], ["N", 0.7601, 0.7159, 0.0943], ["O", 0.4699, 0.8934, 0.1972], ["B", 0.8242, 0.8728, 0.9048], ["B", 0.5639, 0.9605, 0.1611], ["N", 0.6512, 0.9738, 0.2247], ["O", 0.8693, 0.9396, 0.9858], ["O", 0.7147, 0.9945, 0.6495], ["N", 0.3085, 0.7489, 0.4083], ["Y", 0.0129, 0.7893, 0.0149], ["O", 0.8269, 0.1879, 0.771], ["N", 0.3135, 0.5916, 0.5432], ["O", 0.4809, 0.9155, 0.4351], ["B", 0.4266, 0.9944, 0.4983], ["B", 0.8907, 0.8592, 0.5605], ["O", 0.2566, 0.0992, 0.6767], ["O", 0.0581, 0.9592, 0.9393], ["O", 0.5717, 0.6994, 0.0355], ["N", 0.2742, 0.8754, 0.2343], ["B", 0.4783, 0.1536, 0.6335], ["N", 0.1315, 0.7956, 0.3284], ["B", 0.4874, 0.7039, 0.9667], ["B", 0.5617, 0.6407, 0.6474], ["B", 0.8681, 0.1701, 0.8719], ["O", 0.1913, 0.2724, 0.7656], ["B", 0.7098, 0.9831, 0.7617], ["B", 0.7383, 0.5848, 0.5584], ["N", 0.5196, 0.1753, 0.7413], ["O", 0.1354, 0.0026, 0.5576], ["O", 0.6067, 0.3309, 0.8438], ["B", 0.3396, 0.6185, 0.0992], ["O", 0.3864, 0.6314, 0.1933], ["O", 0.9511, 0.2415, 0.4196], ["N", 0.4567, 0.6683, 0.6813], ["N", 0.7044, 0.5598, 0.4475], ["O", 0.6029, 0.5904, 0.2852], ["N", 0.4543, 0.0702, 0.9108], ["N", 0.9392, 0.9656, 0.5463], ["N", 0.8399, 0.4115, 0.422], ["B", 0.5441, 0.0929, 0.8247], ["N", 0.6817, 0.405, 0.3035], ["B", 0.6675, 0.6476, 0.3752], ["B", 0.8582, 0.7414, 0.3909], ["B", 0.154, 0.8595, 0.2277], ["B", 0.3146, 0.4739, 0.5204], ["O", 0.3329, 0.414, 0.6182], ["B", 0.7576, 0.2964, 0.0335], ["O", 0.4913, 0.0524, 0.576], ["O", 0.4718, 0.3727, 0.7274], ["O", 0.9599, 0.7008, 0.3887], ["O", 0.3183, 0.0157, 0.498], ["B", 0.7997, 0.2874, 0.7218], ["B", 0.7032, 0.378, 0.8736], ["N", 0.2656, 0.6357, 0.7505], ["B", 0.0308, 0.0343, 0.5609], ["O", 0.2405, 0.5603, 0.0867], ["O", 0.0963, 0.8978, 0.1477], ["O", 0.8193, 0.257, 0.2907], ["B", 0.2366, 0.0437, 0.5794], ["O", 0.7112, 0.3846, 0.9872], ["N", 0.2509, 0.1225, 0.8781], ["O", 0.0057, 0.4921, 0.4757], ["B", 0.8923, 0.449, 0.8332], ["B", 0.346, 0.6332, 0.6572], ["O", 0.9427, 0.0855, 0.8611], ["O", 0.5558, 0.0098, 0.0603], ["B", 0.828, 0.6487, 0.8796], ["O", 0.3611, 0.9716, 0.0679], ["O", 0.0087, 0.1543, 0.5686], ["B", 0.4117, 0.3403, 0.6404], ["O", 0.7123, 0.0214, 0.4213], ["O", 0.1641, 0.7597, 0.9042], ["O", 0.4306, 0.2402, 0.5824], ["B", 0.3801, 0.3943, 0.3237], ["Y", 0.612, 0.877, 0.5438], ["B", 0.8494, 0.8137, 0.7572], ["Y", 0.1565, 0.0652, 0.0573], ["N", 0.1302, 0.6534, 0.4755], ["B", 0.0711, 0.7162, 0.3975], ["O", 0.9897, 0.3933, 0.8491], ["B", 0.1419, 0.5658, 0.0471], ["O", 0.7745, 0.276, 0.6174], ["N", 0.7803, 0.7069, 0.3113], ["O", 0.0038, 0.1506, 0.0674], ["O", 0.385, 0.6639, 0.9978], ["B", 0.742, 0.4582, 0.3914], ["O", 0.1915, 0.263, 0.3115], ["B", 0.4881, 0.7721, 0.7598]]}, "run_times": ["r²SCAN and HSE06 on the channel's crystal in our DFT code (4 atoms): 11 s on 16 vCPUs (Intel Xeon).", "melt, quench and vibrations of the glass with PET-MAD, 6 runs (136 atoms): 2,813 to 3,064 s each on 4 vCPUs (AMD EPYC).", "r²SCAN relaxation of the glass in our DFT code, 6 runs (136 atoms): 104 to 662 s each on 16 vCPUs (AMD EPYC, Intel Xeon).", "levels of the glass in our DFT code, once with HSE06 and twice with dielectric-dependent PBE0, 6 runs (136 atoms): 250 to 452 s each on 16 vCPUs (AMD EPYC, Intel Xeon).", "melt and quench of the insulator on the channel with PET-MAD, 10 runs (314 atoms): 1,206 to 2,616 s each on 16 vCPUs (AMD EPYC, Intel Xeon).", "r²SCAN relaxation of the stack in our DFT code, 10 runs (404 atoms): 323 to 1,519 s each on 16 vCPUs (AMD EPYC, Intel Xeon)."]}